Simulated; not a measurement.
{"formula": "Mg4Rh7P6", "space_group": "Im-3m", "property": "surface energy and work function", "of": {"face": "(1 0 0)", "terminations": ["P, with Mg4Rh2 at 0.55 Å beneath it as cut", "Rh5P4, with P at 1.41 Å beneath it as cut"]}, "method": {"name": "r²SCAN on a slab", "program": "dft", "known_error": "In our r²SCAN tests, work functions were 0.2 eV too low on average and up to 0.7 (37 faces of 16 crystals), and five elements' mean surface energies within 21% of measurement; compounds' are untested."}, "notes": ["The surface stress is rough: in our test on one face of a metal, it went from 0.8 to 1.9 N/m with the mesh and the thickness.", "The cut breaks 14.6 Rh–P (2.42 to 2.51 Å), 13.0 Mg–P (2.83 Å), 13.0 Mg–Rh (2.78 Å) and 6.5 Rh–Rh (2.78 Å) bonds per nm², for the two new faces together.", "The slab's two sides differ, so its energy and stress are their means, and any pair of numbers is in the order of the terminations.", "The slab is bare and stoichiometric. A learned potential (PET-OMat) chose its cut and starting positions, from which r²SCAN relaxed it, with its middle held. A reconstruction may have been missed, and no other thickness was tried."], "caution": "Some of these results are doubtful; see the notes after them.", "structure": {"cell": {"a": 7.849}, "sites": [["Mg", "8c", 0.25, 0.25, 0.25], ["Rh", "2a", 0, 0, 0], ["Rh", "12d", 0.25, 0, 0.5], ["P", "12e", 0.3198, 0, 0]], "relaxed_in": "r²SCAN", "starting_structure": "a measured one from the Crystallography Open Database", "slab": {"atoms": 51, "thickness_A": 11.8, "surface_cell": {"a": 7.85, "b": 7.85, "gamma": 90.0}}}, "values": {"mean_surface_energy_J_per_m2": 1.64, "work_function_eV": [4.01, 5.16], "mean_tensile_surface_stress_averaged_over_directions_N_per_m": 2.7, "outer_atoms_move_out_from_slab_middle_A": [{"P": -0.11}, {"Rh": {"least": -0.32, "greatest": 0.21}, "P": -0.14}]}, "ground_state": {"method": "r²SCAN", "program": "dft", "energy_above_hull_meV_per_atom": 0, "magnetic_order": "none"}, "notes_on_the_results": {"notes": ["Relaxing moves P atoms by up to 2.1 Å, so the values are of a face that has rearranged, and may no longer end as it was cut.", "Another cut of this face gives 1.57 J/m², as the mean of its two sides."]}, "run_times": {"this_property": ["The learned potential PET-OMat, first guess at the structure, which DFT may not use (17 atoms): 7 s on 4 vCPUs (AMD EPYC).", "The learned potential PET-OMat, screening and relaxations of candidate slabs, 3 runs (at most 112 atoms): from 57 s (1 face) to 3.2 min (8 faces) on 16 vCPUs (AMD EPYC), summing to 5.7 min.", "r²SCAN relaxation in a fixed cell, 5 runs (cell with vacuum): from 38 s (34 atoms, 36 k-points, 5 steps) to 1.7 min (68 atoms, 20 k-points, 7 steps) on 16 vCPUs (AMD EPYC), summing to 4.6 min.", "r²SCAN single point, 8 runs: from 28 s (17 atoms, 833 k-points) to 82 s (68 atoms, 35 k-points, cell with vacuum) on 16 vCPUs (AMD EPYC), summing to 6.9 min.", "r²SCAN single point (17 atoms, 768 k-points): 56 s on 4 vCPUs (AMD EPYC).", "Together these used 4.6 vCPU-hours.", "These runs were for 5 cuts of its faces together."]}}